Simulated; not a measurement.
{"formula": "Tl3MgCl5", "space_group": "I4/mcm", "property": "relaxed structure and formation energy", "method": {"name": "r²SCAN+rVV10", "program": "our DFT code"}, "notes": ["A learned potential took the relaxation's first steps, and DFT finished it. No distortion of lower symmetry was looked for, except any that an order of spins or orbitals brings, so the crystal may be unstable against one.", "The values with spin–orbit coupling rest on a further run, with no atom moved. All the others leave it out. In our tests on six compounds, our DFT code and VASP differed by 0.01 eV per atom on average in the coupling's effect on the formation energy.", "The hull is built from a list of measured and predicted phases of these elements, in the same method. Most of those were relaxed by a learned potential and then loosely by DFT, which in a few left the potential's cell as it was.", "Without spin–orbit coupling, which lowers free atoms of Tl, Pb, Bi and Po, the cohesive energy is too high.", "A label such as Tl1 counts that element's sites, in the structure's order.", "The formation energy is relative to hcp Tl, hcp Mg and Cl₂ molecules.", "Our list of phases has no other structure of this formula, so none was compared.", "Without spin–orbit coupling, the gap in r²SCAN+rVV10 of a halide of Tl or Pb is typically about 10% too narrow.", "With spin–orbit coupling a gap in r²SCAN+rVV10 is usually too narrow, so it needn't be nearer the real one than the gap without."], "values": {"formation_energy_eV_per_atom": -1.535, "energy_above_hull_meV_per_atom": 32, "cohesive_energy_eV_per_atom": 3.25, "band_gap_eV": 3.58, "gap_is_direct": true, "least_direct_gap_eV": 3.58, "density_g_per_cm3": 5.42, "volume_Å3_per_atom": 27.72, "magnetic_order": "none", "formation_energy_with_spin_orbit_eV_per_atom": -1.474, "band_gap_with_spin_orbit_eV": 3.28, "least_direct_gap_with_spin_orbit_eV": 3.28, "dimensions_of_bonding": 3, "is_polar": false, "nearest_neighbours_Å": {"Mg–Cl": 2.33, "Tl–Cl": 3.1}, "neighbours": {"Tl1": "10 Cl (8 at 3.40 and 2 at 3.71 Å)", "Tl2": "8 Cl (2 at 3.10, 2 at 3.14 and 4 at 3.44 Å) and 1 Tl at 3.60 Å", "Mg": "4 Cl at 2.33 Å [MgCl₄ tetrahedron, angles 104 to 112°]", "Cl1": "6 Tl (4 at 3.10 and 2 at 3.71 Å)", "Cl2": "1 Mg at 2.33 Å and 5 Tl (1 at 3.14, 2 at 3.40 and 2 at 3.44 Å)"}, "lowest_mixture_of_other_formulas": [{"formula": "TlMgCl3", "space_group": "Pnma", "share_of_atoms": 0.556, "formation_energy_eV_per_atom": -1.85, "structure_is_from": "OQMD"}, {"formula": "TlCl", "space_group": "Pm-3m", "share_of_atoms": 0.444, "formation_energy_eV_per_atom": -1.214, "structure_is_from": "the Materials Project"}], "energy_above_that_mixture_meV_per_atom": 32}, "structure": {"cell": {"a": 8.2, "c": 14.841}, "sites": [["Tl", "4a", 0, 0, 0.25], ["Tl", "8h", 0.1553, 0.6553, 0], ["Mg", "4b", 0, 0.5, 0.25], ["Cl", "4c", 0, 0, 0], ["Cl", "16l", 0.1585, 0.6585, 0.3461]], "relaxed_in": "r²SCAN+rVV10", "before_relaxation": {"source": "a calculated one from the Alexandria database", "space_group": "I4/mcm", "cell": {"a": 8.491, "c": 15.126}, "sites": [["Tl", "4a", 0, 0, 0.25], ["Tl", "8h", 0.1636, 0.6636, 0], ["Mg", "4b", 0, 0.5, 0.25], ["Cl", "4c", 0, 0, 0], ["Cl", "16l", 0.154, 0.654, 0.3453]]}}, "notes_on_the_results": {"notes": ["Through its 10 Cl, Tl1 shares faces with 8 Tl, edges with 4 Tl and 4 Mg, and corners with 10 Tl. Through its 8 Cl, Tl2 shares faces with 9 Tl, edges with 2 Mg, and corners with 6 Tl and 2 Mg. Through its 4 Cl, Mg shares edges with 8 Tl, and corners with 4 Tl.", "No moments survive from a start with parallel spins.", "The band gap is direct, at the zone-boundary point k = (0, 0, 1). Here k is in the reciprocal axes of the conventional cell."], "on_the_method": {"known_error": "On compounds with a large volume per atom in our tests, it missed measured formation enthalpies by 0.06 eV per atom and volumes by 1.7% on average. Its competing phases and elements may have used any of our builds. Put on one zero, their energies agreed within 0.13 meV per atom in nine of ten, but about one magnetic run in fifty ended in another state."}}, "run_times": {"relaxation_and_ground_state": ["The learned potential PET-MAD, first guess at the structure, which DFT may not use (18 atoms): 12 s on 4 vCPUs (AMD EPYC).", "Our DFT code, r²SCAN+rVV10 single point, 2 runs (18 atoms, 16 k-points): 6 s and 21 s (spin-polarised) on 4 vCPUs.", "Our DFT code, r²SCAN+rVV10 relaxation (18 atoms, 16 k-points, 6 steps): 22 s on 4 vCPUs (Intel Xeon).", "Our DFT code, r²SCAN+rVV10 relaxation (18 atoms, 75 k-points, 2 steps): 8 s on 16 vCPUs (Intel Xeon).", "Our DFT code, r²SCAN+rVV10 single point with band energies (18 atoms, 16 k-points, bands at 38 k-points): 11 s on 16 vCPUs (Intel Xeon).", "Our DFT code, r²SCAN+rVV10 single point with band energies (18 atoms, 16 k-points, bands at 11 k-points): 8 s on 4 vCPUs (AMD EPYC).", "Our DFT code, r²SCAN+rVV10+SOC single point with band energies, 2 runs (18 atoms, 16 k-points): 13 s (bands at 9 k-points) and 34 s (with a search for the band edges over many further k-points) on 16 vCPUs.", "Together these used 22 vCPU-minutes."]}}